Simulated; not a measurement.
{"formula": "BaAu2GeSe4", "space_group": "I222", "property": "lattice thermal conductivity", "of": {"temperature_K": 300}, "method": {"name": "the phonons' Boltzmann equation with three-phonon, four-phonon and isotope scattering, and wave-like tunnelling between branches, on forces from r²SCAN+rVV10", "program": "The DFT code, phono3py 4.13 and FourPhonon 1.3, with our own scripts for the force constants", "known_error": "In our test of r²SCAN near 300 K on 44 crystals that are bonded in three dimensions, it lay typically 13% above single crystals' measured values and 50% above polycrystals', and one in ten was off by a factor of 2."}, "notes": ["The crystal is taken as perfectly ordered, and any mixing of its elements on one kind of site, as in a solid solution, would usually lower the conductivity, and greatly if their masses differ widely.", "The conductivity is a mean over directions, for the perfect lattice as it is at 0 K, whether or not that survives to this temperature.", "The force constants were fitted to the forces in 178 randomly displaced supercells, with Born charges found by perturbation theory with r²SCAN.", "The strongest bonds set the cubic forces' share, which says little of a loosely held atom.", "The carriers' medians are weighted by the heat that each mode carries, and that of the free path needn't be the product of the other two. These medians follow whichever modes still carry the heat, so more scattering can raise them.", "The carriers' speed along a direction is only its part that way, and the figures that name no direction are of the mean.", "Branches are counted from the lowest at each wavevector.", "The phonons' mesh has 1,134 wavevectors, and a listed mode's share of the heat is that of all its equivalent wavevectors together. The modes nearest Γ also stand for the longer waves that the mesh misses, so their shares, and those of the lowest frequencies, depend on the mesh. The four-phonon rates are sampled at random, so the lifetime and share of a mode that is scattered mostly that way can be far off.", "Tunnelling between branches is in the conductivity, and is left out of the shares of the heat and of the medians.", "Wavevectors q are in the reciprocal axes of the conventional cell.", "The values leave out spin–orbit coupling."], "caution": "Some of these results are doubtful; see the notes after them.", "structure": {"cell": {"a": 6.685, "b": 7.936, "c": 8.295}, "sites": [["Ba", "2a", 0, 0, 0], ["Au", "4j", 0, 0.5, 0.1761], ["Ge", "2c", 0, 0, 0.5], ["Se", "8k", 0.2, 0.1769, 0.6668]], "relaxed_in": "r²SCAN+rVV10", "starting_structure": "a calculated one, made by putting other elements into a structure from the Materials Project or the Crystallography Open Database and relaxing it with the learned potential PET-OMat"}, "values": {"conductivity_W_per_m_K": 0.97, "conductivity_by_axis_W_per_m_K": {"a": 1.4, "b": 0.47, "c": 1.0}, "isotopically_pure_conductivity_W_per_m_K": 0.98, "conductivity_in_100_nm_grains_W_per_m_K": 0.8, "conductivity_by_axis_within_one_100_nm_grain_W_per_m_K": {"a": 1.2, "b": 0.39, "c": 0.82}, "frequency_below_which_heat_is_carried_in_100_nm_grains_cm-1": {"50%": 29, "90%": 75}, "percent_of_heat_by_the_lowest_three_branches_in_100_nm_grains": 62, "lattice_thermal_diffusivity_mm2_per_s": 0.67, "isochoric_heat_capacity_MJ_per_m3_K": 1.45, "heat_carriers": {"median_free_path_nm": 9.7, "median_speed_km_per_s": 1.1, "median_lifetime_ps": 9.0, "percent_of_heat_capacity_that_carries_half_the_heat": 2.7}, "heat_carriers_along_the_best_direction": {"median_speed_km_per_s": 0.95, "median_lifetime_ps": 8.3, "percent_of_heat_capacity_that_carries_half_the_heat": 1.9}, "heat_carriers_along_the_worst_direction": {"median_speed_km_per_s": 0.77, "median_lifetime_ps": 11, "percent_of_heat_capacity_that_carries_half_the_heat": 0.65}, "frequency_below_which_heat_is_carried_cm-1": {"50%": 24, "90%": 69}, "percent_of_heat_by_frequency_cm-1": {"0 to 10": 8, "10 to 20": 29, "20 to 30": 24, "30 to 40": 10, "40 to 50": 9, "50 to 60": 9, "60 to 70": 3, "70 to 80": 2, "80 to 90": 3, "over 90": 4}, "percent_of_heat_by_branch": {"1": 25, "2": 25, "3": 18, "4": 3, "5": 6, "6": 4, "7 to 24": 19}, "modes_that_carry_the_most_heat": [{"branch": 3, "at": "q = (1/9, 0, 0)", "equivalent_wavevectors": 2, "frequency_cm-1": 18, "speed_km_per_s": 3.0, "lifetime_ps": 38, "percent_of_heat": 2.5}, {"branch": 3, "at": "q = (0, 0, 1/7)", "equivalent_wavevectors": 2, "frequency_cm-1": 14, "speed_km_per_s": 2.3, "lifetime_ps": 62, "percent_of_heat": 2.5}, {"branch": 2, "at": "q = (1/9, 0, 1/7)", "equivalent_wavevectors": 4, "frequency_cm-1": 13, "speed_km_per_s": 1.5, "lifetime_ps": 62, "percent_of_heat": 1.8}, {"branch": 2, "at": "q = (1/9, 1/9, 1/7)", "equivalent_wavevectors": 8, "frequency_cm-1": 14, "speed_km_per_s": 1.5, "lifetime_ps": 39, "percent_of_heat": 1.8}, {"branch": 3, "at": "q = (1/9, 0, 1/7)", "equivalent_wavevectors": 4, "frequency_cm-1": 22, "speed_km_per_s": 2.6, "lifetime_ps": 20, "percent_of_heat": 1.7}, {"branch": 3, "at": "q = (1/9, 1/9, 1/7)", "equivalent_wavevectors": 8, "frequency_cm-1": 24, "speed_km_per_s": 2.4, "lifetime_ps": 14, "percent_of_heat": 1.7}, {"branch": 2, "at": "q = (0, 0, 1/7)", "equivalent_wavevectors": 2, "frequency_cm-1": 8, "speed_km_per_s": 1.4, "lifetime_ps": 100, "percent_of_heat": 1.5}, {"branch": 3, "at": "q = (1/9, 1/9, 0)", "equivalent_wavevectors": 4, "frequency_cm-1": 22, "speed_km_per_s": 2.8, "lifetime_ps": 14, "percent_of_heat": 1.3}], "heat_capacity_weighted_anharmonic_linewidth_percent_of_frequency": 3.1, "that_linewidth_without_four_phonon_scattering_percent": 2.0, "cubic_forces_at_classical_thermal_displacements_percent_of_harmonic": 22, "four_phonon_percent_of_heat_carrying_phonons_scattering": 15, "tunnelling_percent_of_conductivity": 8}, "ground_state": {"method": "r²SCAN+rVV10", "program": "dft", "energy_above_hull_meV_per_atom": 12, "magnetic_order": "none"}, "notes_on_the_results": {"notes": ["The conductivity would be 18% higher without four-phonon scattering, and 1% lower in the relaxation-time approximation.", "Our own correction for the longest sound waves, which phono3py's mesh samples poorly, gives 9% of the conductivity.", "The grains' walls are taken to scatter every phonon. The conductivity in grains includes 0.07 W/(m K) of tunnelling, which was calculated again with the walls' scattering added to the modes' widths. The values by axis within one grain include tunnelling.", "Tunnelling isn't calculated again for the mean values without four-phonon scattering and with one isotope of each element, but is held at 0.07 W/(m K).", "By the fitted force constants, the lowest optical mode at Γ is 28 cm⁻¹, with 51% of its kinetic energy on Ba, 31% on Se and 18% on Au; and the lowest mode of the waves that double the cell, at q = (1/2, 1/2, 0), is 12 cm⁻¹, with 48% of its kinetic energy on Se and 35% on Au. Under 40 cm⁻¹ the fit can be off by tens of cm⁻¹, and can hide a weak instability. A mode can be low because its atoms are heavy, so these shares needn't show which atom is held most loosely.", "In its harmonic spectrum, by frozen waves, a mode at Γ or on the zone's boundary is too soft, beside the calculation's noise, to be sure of its frequency or that it's real.", "The remaining notes are on the crystal's structure and ground state.", "At its size, the gap in r²SCAN+rVV10 is typically 20 to 40% too narrow, by our tests, and can be under half the real one."]}, "run_times": {"this_property": ["Drawing of randomly displaced supercells: 1 s on 4 vCPUs (AMD EPYC).", "r²SCAN+rVV10 single point, 154 runs: from 5 s (32 atoms, 2×2×2 k-mesh) to 25 s (40 atoms, 16 k-points) on 16 vCPUs (AMD EPYC), summing to 32 min.", "r²SCAN+rVV10 single point, 28 runs: from 17 s (24 atoms, 9 k-points) to 25 s (32 atoms, 6 k-points) on 4 vCPUs (AMD EPYC), summing to 10 min.", "r²SCAN DFPT permittivity and Born charges with their ground state (8 atoms, 192 k-points, 8×8×8 k-mesh for the density and further k-points of its own for the field's response): 3.2 min on 4 vCPUs (Intel Xeon 6975P-C).", "phono3py and FourPhonon, phonon Boltzmann transport with three-phonon scattering and randomly sampled four-phonon processes, after a fit of force constants to given forces (8 atoms, 1,134 three-phonon q-points): 4.3 min on 16 vCPUs (AMD EPYC).", "Together these used 11 vCPU-hours."]}}